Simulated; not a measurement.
{"formula": "C11H22N2S4", "space_group": "P2_1", "property": "electric field gradients and quadrupole couplings", "method": {"name": "r²SCAN+rVV10", "program": "dft", "known_error": "In our tests on 74 crystals, 83 quadrupole couplings of various elements lay typically 10% from the measured ones, and within 25% four times in five, though small ones can be far off."}, "notes": ["The gradients are for atoms at rest. Vzz is the tensor's principal value of largest size. A coupling is the size of eQVzz/h, for the isotope's tabulated quadrupole moment Q (Stone, IAEA, INDC(NDS)-0833, 2021). A site's number counts its element's sites in the structure's order.", "Our tests had no ²H, and no ¹⁴N in a molecule. Where water or a CH₃, NH₃ or NH₄ group turns, a measured coupling is an average, and can be far smaller.", "The remaining notes are on the crystal's structure and ground state.", "In a crystal of molecules, the gap in r²SCAN+rVV10 was typically 35 to 45% narrower than by G₀W₀ in our tests."], "caution": "Some of these results are doubtful; see the notes after them.", "structure": {"cell": {"a": 9.356, "b": 7.345, "c": 11.011, "beta": 99.22}, "sites": [["C", "2a", 0.0492, 0, 0.0693], ["C", "2a", 0.092, 0.7245, 0.5655], ["C", "2a", 0.1688, 0.8351, 0.3446], ["C", "2a", 0.1954, 0.943, 0.1396], ["C", "2a", 0.2465, 0.153, 0.3167], ["C", "2a", 0.2662, 0.57, 0.7654], ["C", "2a", 0.3306, 0.2429, 0.7765], ["C", "2a", 0.3385, 0.4214, 0.0496], ["C", "2a", 0.4092, 0.1759, 0.352], ["C", "2a", 0.4251, 0.4519, 0.946], ["C", "2a", 0.4514, 0.2033, 0.703], ["H", "2a", 0.0025, 0.6877, 0.4937], ["H", "2a", 0.0354, 0.4128, 0.9048], ["H", "2a", 0.0233, 0.1411, 0.0886], ["H", "2a", 0.0485, 0.987, 0.9703], ["H", "2a", 0.0547, 0.7898, 0.6437], ["H", "2a", 0.1923, 0.1853, 0.3945], ["H", "2a", 0.2157, 0.7999, 0.1229], ["H", "2a", 0.2043, 0.2474, 0.2429], ["H", "2a", 0.2239, 0.218, 0.7224], ["H", "2a", 0.2573, 0.5276, 0.0507], ["H", "2a", 0.2831, 0.023, 0.1117], ["H", "2a", 0.2821, 0.2908, 0.0382], ["H", "2a", 0.3388, 0.1521, 0.856], ["H", "2a", 0.4105, 0.4203, 0.1379], ["H", "2a", 0.4331, 0.3157, 0.3824], ["H", "2a", 0.4533, 0.0848, 0.4269], ["H", "2a", 0.445, 0.061, 0.6744], ["H", "2a", 0.4417, 0.2885, 0.621], ["H", "2a", 0.4652, 0.1499, 0.2741], ["H", "2a", 0.4709, 0.5888, 0.9505], ["H", "2a", 0.4422, 0.7264, 0.2422], ["H", "2a", 0.5141, 0.3543, 0.9518], ["N", "2a", 0.2039, 0.9693, 0.2725], ["N", "2a", 0.3364, 0.4292, 0.825], ["S", "2a", 0.1056, 0.6317, 0.293], ["S", "2a", 0.1787, 0.5138, 0.615], ["S", "2a", 0.2003, 0.8922, 0.504], ["S", "2a", 0.2645, 0.7802, 0.8238]], "relaxed_in": "r²SCAN+rVV10", "starting_structure": "a measured one from the Crystallography Open Database"}, "values": {"sites": {"C1": {"Vzz_1e21_V_per_m2": 0.87, "asymmetry": 0.13}, "C2": {"Vzz_1e21_V_per_m2": -3.04, "asymmetry": 0.87}, "C3": {"Vzz_1e21_V_per_m2": 2.11, "asymmetry": 0.66}, "C4": {"Vzz_1e21_V_per_m2": 3.37, "asymmetry": 0.31}, "C5": {"Vzz_1e21_V_per_m2": 3.34, "asymmetry": 0.27}, "C6": {"Vzz_1e21_V_per_m2": 2.11, "asymmetry": 0.61}, "C7": {"Vzz_1e21_V_per_m2": 3.34, "asymmetry": 0.27}, "C8": {"Vzz_1e21_V_per_m2": 0.81, "asymmetry": 0.55}, "C9": {"Vzz_1e21_V_per_m2": 0.76, "asymmetry": 0.1}, "C10": {"Vzz_1e21_V_per_m2": 3.28, "asymmetry": 0.29}, "C11": {"Vzz_1e21_V_per_m2": 0.85, "asymmetry": 0.18}, "H1": {"Vzz_1e21_V_per_m2": 2.66, "asymmetry": 0.05, "isotope": "2H", "quadrupole_coupling_size_MHz": 0.184, "highest_NQR_line_MHz": 0.14}, "H2": {"Vzz_1e21_V_per_m2": 2.8, "asymmetry": 0.02, "isotope": "2H", "quadrupole_coupling_size_MHz": 0.194, "highest_NQR_line_MHz": 0.147}, "H3": {"Vzz_1e21_V_per_m2": 2.78, "asymmetry": 0.04, "isotope": "2H", "quadrupole_coupling_size_MHz": 0.192, "highest_NQR_line_MHz": 0.146}, "H4": {"Vzz_1e21_V_per_m2": 2.76, "asymmetry": 0.03, "isotope": "2H", "quadrupole_coupling_size_MHz": 0.191, "highest_NQR_line_MHz": 0.144}, "H5": {"Vzz_1e21_V_per_m2": 2.67, "asymmetry": 0.06, "isotope": "2H", "quadrupole_coupling_size_MHz": 0.184, "highest_NQR_line_MHz": 0.141}, "H6": {"Vzz_1e21_V_per_m2": 2.71, "asymmetry": 0.06, "isotope": "2H", "quadrupole_coupling_size_MHz": 0.187, "highest_NQR_line_MHz": 0.143}, "H7": {"Vzz_1e21_V_per_m2": 2.72, "asymmetry": 0.06, "isotope": "2H", "quadrupole_coupling_size_MHz": 0.188, "highest_NQR_line_MHz": 0.144}, "H8": {"Vzz_1e21_V_per_m2": 2.68, "asymmetry": 0.07, "isotope": "2H", "quadrupole_coupling_size_MHz": 0.185, "highest_NQR_line_MHz": 0.142}, "H9": {"Vzz_1e21_V_per_m2": 2.62, "asymmetry": 0.07, "isotope": "2H", "quadrupole_coupling_size_MHz": 0.181, "highest_NQR_line_MHz": 0.139}, "H10": {"Vzz_1e21_V_per_m2": 2.8, "asymmetry": 0.01, "isotope": "2H", "quadrupole_coupling_size_MHz": 0.194, "highest_NQR_line_MHz": 0.146}, "H11": {"Vzz_1e21_V_per_m2": 2.73, "asymmetry": 0.07, "isotope": "2H", "quadrupole_coupling_size_MHz": 0.189, "highest_NQR_line_MHz": 0.145}, "H12": {"Vzz_1e21_V_per_m2": 2.82, "asymmetry": 0.04, "isotope": "2H", "quadrupole_coupling_size_MHz": 0.195, "highest_NQR_line_MHz": 0.148}, "H13": {"Vzz_1e21_V_per_m2": 2.71, "asymmetry": 0.07, "isotope": "2H", "quadrupole_coupling_size_MHz": 0.187, "highest_NQR_line_MHz": 0.144}, "H14": {"Vzz_1e21_V_per_m2": 2.8, "asymmetry": 0.03, "isotope": "2H", "quadrupole_coupling_size_MHz": 0.193, "highest_NQR_line_MHz": 0.146}, "H15": {"Vzz_1e21_V_per_m2": 2.81, "asymmetry": 0.01, "isotope": "2H", "quadrupole_coupling_size_MHz": 0.194, "highest_NQR_line_MHz": 0.146}, "H16": {"Vzz_1e21_V_per_m2": 2.81, "asymmetry": 0.02, "isotope": "2H", "quadrupole_coupling_size_MHz": 0.194, "highest_NQR_line_MHz": 0.147}, "H17": {"Vzz_1e21_V_per_m2": 2.8, "asymmetry": 0.02, "isotope": "2H", "quadrupole_coupling_size_MHz": 0.194, "highest_NQR_line_MHz": 0.146}, "H18": {"Vzz_1e21_V_per_m2": 2.82, "asymmetry": 0.03, "isotope": "2H", "quadrupole_coupling_size_MHz": 0.195, "highest_NQR_line_MHz": 0.147}, "H19": {"Vzz_1e21_V_per_m2": 2.81, "asymmetry": 0.03, "isotope": "2H", "quadrupole_coupling_size_MHz": 0.194, "highest_NQR_line_MHz": 0.147}, "H20": {"Vzz_1e21_V_per_m2": 2.71, "asymmetry": 0.07, "isotope": "2H", "quadrupole_coupling_size_MHz": 0.188, "highest_NQR_line_MHz": 0.144}, "H21": {"Vzz_1e21_V_per_m2": 2.81, "asymmetry": 0.03, "isotope": "2H", "quadrupole_coupling_size_MHz": 0.194, "highest_NQR_line_MHz": 0.147}, "H22": {"Vzz_1e21_V_per_m2": 2.66, "asymmetry": 0.05, "isotope": "2H", "quadrupole_coupling_size_MHz": 0.184, "highest_NQR_line_MHz": 0.14}, "N1": {"Vzz_1e21_V_per_m2": -7.63, "asymmetry": 0.1, "Vzz_axis": "at 88° to its shortest bond (to C)", "isotope": "14N", "quadrupole_coupling_size_MHz": 3.77, "highest_NQR_line_MHz": 2.92}, "N2": {"Vzz_1e21_V_per_m2": -7.83, "asymmetry": 0.09, "Vzz_axis": "at 90° to its shortest bond (to C)", "isotope": "14N", "quadrupole_coupling_size_MHz": 3.87, "highest_NQR_line_MHz": 2.98}, "S1": {"Vzz_1e21_V_per_m2": 19.8, "asymmetry": 0.87, "isotope": "33S", "quadrupole_coupling_size_MHz": 33.2, "highest_NQR_line_MHz": 18.6}, "S2": {"Vzz_1e21_V_per_m2": -21.1, "asymmetry": 0.83, "isotope": "33S", "quadrupole_coupling_size_MHz": 35.5, "highest_NQR_line_MHz": 19.6}, "S3": {"Vzz_1e21_V_per_m2": -21.6, "asymmetry": 0.79, "isotope": "33S", "quadrupole_coupling_size_MHz": 36.3, "highest_NQR_line_MHz": 19.9}, "S4": {"Vzz_1e21_V_per_m2": 20.0, "asymmetry": 0.83, "isotope": "33S", "quadrupole_coupling_size_MHz": 33.5, "highest_NQR_line_MHz": 18.6}}}, "ground_state": {"method": "r²SCAN+rVV10", "program": "dft", "energy_above_hull_meV_per_atom": 116, "magnetic_order": "none"}, "notes_on_the_results": {"notes": ["By Löwdin's projections, N1's p orbital along the axis of Vzz holds 1.52 electrons, and the two across it 1.18 each on average; N2's p orbital along the axis of Vzz holds 1.53 electrons, and the two across it 1.18 each on average. These counts move charge from anions to cations, so they compare only between sites with like neighbours, and to about 0.03 electron. In our tests such counts followed large changes of a gradient, but not always those of about 10%.", "Where the asymmetry is near 1, Vzz's sign and axis say little.", "The remaining notes are on the crystal's structure and ground state.", "Its volume ends 7% smaller than in the measured structure from which it began. The calculation leaves out thermal and zero-point expansion."]}, "run_times": {"this_property": ["r²SCAN+rVV10 single point with electric field gradients (78 atoms, 60 k-points): 21 s on 16 vCPUs (AMD EPYC).", "r²SCAN+rVV10 single point (78 atoms, 60 k-points): 76 s on 16 vCPUs (Intel Xeon).", "Together these used 26 vCPU-minutes."]}}